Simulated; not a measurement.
{"formula": "Th5Sn4", "space_group": "P6_3/mcm", "property": "Bader charges", "method": {"name": "r²SCAN, with Bader's analysis of the density", "program": "our DFT code", "known_error": "In our tests on over 100 crystals, our DFT code's and VASP's mean charges of an element differed by 0.01 e in the median, and by about 0.3 e at most, in perchlorates, where our DFT code's match a calculation with all the electrons."}, "notes": ["Sites are numbered by element in the order of the structure's list, and are given only where an element's atoms differ by 0.05 e or more.", "A Bader charge is not an oxidation state: in a salt it's usually smaller, and in an alloy it also counts how the atoms share the space.", "Our own script averages the atoms' charges, and gives any maximum of the density on a bond between two like atoms of a non-metal or metalloid to those atoms.", "Electrons between the atoms, as in an electride, count as an atom's unless the density has a maximum there.", "The values leave out spin–orbit coupling."], "caution": "The crystal's structure or ground state is in some doubt; see the notes after the results.", "values": {"mean_charges_e": {"Th": 1.16, "Sn": -1.45}, "charges_of_unlike_sites_e": {"Th1": 0.82, "Th2": 1.39, "Sn1": -1.16, "Sn2": -1.55}, "mean_basin_volumes_Å3": {"Th": 27.4, "Sn": 33.1}}, "structure": {"cell": {"a": 9.719, "c": 6.585}, "sites": [["Th", "4d", "1/3", "2/3", 0], ["Th", "6g", 0.2778, 0, 0.25], ["Sn", "2b", 0, 0, 0], ["Sn", "6g", 0.6178, 0, 0.25]], "relaxed_in": "r²SCAN", "starting_structure": "a measured one from the Crystallography Open Database"}, "ground_state": {"method": "r²SCAN", "program": "our DFT code", "energy_above_hull_meV_per_atom": 0, "magnetic_order": "none"}, "notes_on_the_results": {"notes": ["The remaining notes are on the crystal's structure and ground state.", "Learned potentials relaxed some other structures of this formula and put them higher, and DFT didn't calculate them, so one may still be lower."]}, "run_times": {"this_property": ["Our DFT code, r²SCAN single point with Bader charges (18 atoms, 200 k-points): 20 s on 16 vCPUs (AMD EPYC)."]}}